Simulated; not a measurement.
{"formula": "Sr2NiCu3", "space_group": "Fmmm", "property": "optical response and colour of a metal", "method": {"name": "r²SCAN", "program": "dft", "known_error": "In our tests on 21 metals, its reflectance near 633 nm missed the measured one by 4 percentage points in the median, but by 19 to 28 in copper, TiN and AuAl₂, and in an earlier test by 38 in VN."}, "notes": ["The spectrum is that of independent particles, without local fields or spin–orbit coupling. The free electrons' damping isn't calculated, but taken as 0.1 eV. The transitions between bands are smeared by 0.1 eV, and their lifetimes, which would smooth peaks and dips, are left out.", "A reflectance is a flat surface's at normal incidence, and the colour is that of its mirror reflection in daylight. They and ε are means over polarisations. The film is free-standing and has that mean ε, and the sunlight is AM1.5G. The sphere is far smaller than the wavelength, and a value for a range is a mean over photon energy. The dip is the lowest clear local minimum from 390 to 750 nm, and its place is only rough.", "r²SCAN puts the filled d bands of Cu too high, so any transitions from them begin too low, in a true metal by some tenths of an eV.", "The lowest plasmon is taken as the first energy at which ε₁ rises through zero with an ε₂ under 2, or under 5 if that zero is sharp. The strongest peak of energy loss can lie far higher."], "values": {"unscreened_plasma_energy_of_free_electrons_eV": 4.08, "least_unscreened_plasma_energy_over_polarisations_eV": 3.67, "polarisation_of_plasmon_and_onset": "along a", "lowest_plasmon_eV": 7.12, "interband_onset_eV": null, "reflectance_percent": {"450 nm": 53, "550 nm": 49, "633 nm": 49, "650 nm": 50}, "permittivity_at_633_nm": {"ε1": -2.2, "ε2": 13}, "dip_in_reflectance": {"wavelength_nm": 600, "reflectance_percent": 48}, "interband_ε2": {"0.5 eV": 29, "0.75 eV": 20, "1 eV": 18, "1.25 eV": 16, "1.5 eV": 17, "2 eV": 13, "3 eV": 9.1, "5 eV": 3.0}, "plasmonic_quality_−ε1/ε2_at_633_nm": 0.17, "colour_CIELAB": {"L*": 76, "a*": 1, "b*": -3, "C*": 3}, "sunlight_absorbed_by_an_opaque_piece_percent": 44, "daylight_through_a_10_nm_film_percent": 32, "width_of_hyperbolic_range_eV": 0.0, "absorption_of_a_small_sphere_in_water_um2_per_um3": {"400 to 700 nm": 20, "700 to 1350 nm": 8.3}, "mean_interband_ε2_from_800_to_2500_nm": 19}, "structure": {"cell": {"a": 8.328, "b": 8.564, "c": 14.409}, "sites": [["Sr", "8f", 0.25, 0.25, 0.25], ["Sr", "8h", 0, 0.2489, 0], ["Ni", "8i", 0, 0, 0.1661], ["Cu", "8i", 0, 0, 0.3307], ["Cu", "16n", 0.2467, 0, 0.0845]], "relaxed_in": "r²SCAN", "starting_structure": "a calculated one from the Alexandria database"}, "ground_state": {"method": "r²SCAN", "program": "dft", "energy_above_hull_meV_per_atom": 70, "magnetic_order": "none"}, "notes_on_the_results": {"notes": ["The free electrons' plasma energy is 4.08 eV (4.4 along a, 3.7 along b and 4.2 along c). The plasmon is given for light polarised along a, where the crystal conducts best. With the transitions between bands, the lowest plasmon lies at 7.12 eV, where that polarisation's ε₁ rises through zero and ε₂, with the free electrons' part, is 1.0. By axis, the lowest plasmons are: 7.12 eV along a, 7.44 eV (a zero at 1.13 eV is too damped) along b and 7.07 eV along c.", "For light polarised along a, the ε₂ of the transitions between bands is already over 1 at 0.3 eV, the lowest energy that is looked at, so no onset is given. A clear window, in which it stays under 1 just above the plasmon, is looked for only where the plasmon lies under 5 eV.", "At 633 nm, by axis, ε is −4.2 + 16i along a, 2.0 + 8.7i along b and −4.5 + 15i along c. Depending on the polarisation, it reflects 56% along a, 36% along b and 56% along c, a contrast of 20 points.", "The absorption of a small sphere of it in water has no strong, clear peak between 0.5 and 5 eV, but rises to 193 μm² per μm³ by 5 eV. The sphere's plasmon needs ε₁ near −3.5 and a small ε₂.", "From 1.14 eV to 3.39 eV, ε₁ is negative for one polarisation and positive for another, and that is the widest of several such stretches. But to count as hyperbolic it has to be larger in size than ε₂ in both, and no such range is 0.05 eV wide. Within that stretch it comes nearest at 2.37 eV, where ε is −5.4 + 15i along a, 3.3 + 9.3i along b and −4.6 + 15i along c."]}, "run_times": {"this_property": ["r²SCAN single point with independent-particle optics (12 atoms, 243 k-points, 200 bands, k·p interpolation between the k-points): 5.4 min on 4 vCPUs (Intel Xeon)."]}}